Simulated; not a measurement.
{"formula": "TaV6Al", "space_group": "Amm2", "property": "electric field gradients and quadrupole couplings", "method": {"name": "r²SCAN", "program": "dft", "known_error": "In our tests on 74 crystals, none a known magnet or with a U, 83 quadrupole couplings lay typically 10% from the measured ones, but small ones can be far off, and in four salts with nearly degenerate d orbitals Fe's Mössbauer splittings were mostly 1.6 to 3 times too large."}, "notes": ["The gradients are for atoms at rest. Vzz is the tensor's principal value of largest size. A coupling is the size of eQVzz/h, for the isotope's tabulated quadrupole moment Q (Stone, IAEA, INDC(NDS)-0833, 2021). A site's number counts its element's sites in the structure's order.", "Spin–orbit coupling is left out, which can move the gradients at and beside Ta. In our tests it moved some heavy elements' by next to nothing, and Bi's in Bi₂Se₃ by over half.", "The gradients are those of the magnetic state, whose order, uneven filling of the orbitals or slight distortion can give a site a gradient or an asymmetry that the structure's symmetry forbids. Where it makes a site's atoms differ, the largest is given. An NQR line leaves out the hyperfine field of that order, which would split it."], "caution": "Some of these results are doubtful; see the notes after them.", "values": {"sites": {"Ta": {"Vzz_1e21_V_per_m2": 12.2, "asymmetry": 0.63, "isotope": "181Ta", "quadrupole_coupling_size_MHz": 933, "highest_NQR_line_MHz": 192}, "V1": {"Vzz_1e21_V_per_m2": 1.51, "asymmetry": 0.81, "isotope": "51V", "quadrupole_coupling_size_MHz": 1.89, "highest_NQR_line_MHz": 0.377}, "V2": {"Vzz_1e21_V_per_m2": 4.15, "asymmetry": 0.29, "isotope": "51V", "quadrupole_coupling_size_MHz": 5.22, "highest_NQR_line_MHz": 1.11}, "V3": {"Vzz_1e21_V_per_m2": -1.88, "asymmetry": 0.27, "isotope": "51V", "quadrupole_coupling_size_MHz": 2.37, "highest_NQR_line_MHz": 0.503}, "V4": {"Vzz_1e21_V_per_m2": 1.41, "asymmetry": 0.36, "isotope": "51V", "quadrupole_coupling_size_MHz": 1.77, "highest_NQR_line_MHz": 0.374}, "Al": {"Vzz_1e21_V_per_m2": -0.96, "asymmetry": 0.15, "Vzz_axis": "along c", "isotope": "27Al", "quadrupole_coupling_size_MHz": 3.39, "highest_NQR_line_MHz": 1.01}}}, "structure": {"cell": {"a": 4.227, "b": 6.162, "c": 8.717}, "sites": [["Ta", "2a", 0, 0, 0], ["V", "2a", 0, 0, 0.4799], ["V", "2b", 0.5, 0, 0.7395], ["V", "4d", 0, 0.2206, 0.7387], ["V", "4e", 0.5, 0.2404, 0.4918], ["Al", "2b", 0.5, 0, 0.2401]], "relaxed_in": "r²SCAN", "starting_structure": "a calculated one from the Alexandria database"}, "ground_state": {"method": "r²SCAN", "program": "dft", "energy_above_hull_meV_per_atom": 109, "magnetic_order": "antiferromagnetic", "kind_of_order_is_decided_in_this_method": false}, "notes_on_the_results": {"notes": ["By Löwdin's projections, Al's p orbital along the axis of Vzz holds 0.97 electrons, and the two across it 0.94 each on average. These counts move charge from anions to cations, so they compare only between sites with like neighbours, and to about 0.03 electron. In our tests an imbalance of under 0.2 electron followed the gradient poorly.", "At Ta, V1, V2, V3 and V4, a coarser mesh of k-points may change the gradient by up to a quarter, or by 0.04 × 10²¹ V/m² where it is small.", "Where the asymmetry is near 1, Vzz's sign and axis say little.", "The remaining notes are on the crystal's structure and ground state.", "The magnetic order is undecided, since the lowest states are too close to rank with confidence. DFT often gives a metal weak moments that the real one lacks, so this one's may not be real."]}, "run_times": {"this_property": ["r²SCAN single point with electric field gradients, 2 runs (8 atoms, spin-polarised): 3.2 min (1,728 k-points) and 4.7 min (3,380 k-points) on 16 vCPUs (AMD EPYC).", "r²SCAN single point (8 atoms, 756 k-points, spin-polarised): 1.7 min on 16 vCPUs (AMD EPYC).", "Together these used 2.6 vCPU-hours."]}}